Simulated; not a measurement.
{"material": "amorphous Si₆₂Sr₂₆Al₁₂ oxide", "family": "silicate, aluminate and oxynitride glasses", "design": {"Al": 12, "Mg": 0, "Sr": 26, "La": 0, "Y": 0, "Sc": 0, "Ta": 0, "Ti": 0, "nitrogen": 0}, "nominal_atomic_percent": {"Si": 23.13, "Sr": 9.7, "Al": 4.48, "O": 62.69}, "method": "A learned potential (a NEP fitted to r²SCAN) cooled 16 melts of about 402 atoms from 3820 K at 7 K/ps in LAMMPS. Anions were kept from pairing in the melts, and any percentage of N in the name is of the anions. The densities and neighbours are the potential's, at 300 K, over the 16 that stayed amorphous. The mean coordination counts the anions around a cation, which lie within 2.4 Å of Al, 2.1 Å of Si and 3.3 Å of Sr. The neighbours are counted in the same way. The rest are means over small cells, which the potential quenched faster. r²SCAN in the DFT code relaxed the atoms without spin, in a cell whose volume the potential had set, and HSE06 was run on the result. A gap lies between a cell's highest filled and lowest empty levels at Γ, so tail and defect states count. The formation energy is from the elements' crystals and O₂ and N₂ molecules, with no correction. The quench is many orders of magnitude faster than any real melt's, and the glass has no hydrogen or pores, so a deposited film may be denser or lighter. This composition may crystallise or unmix when it is really melted.", "check_against_measurements": {"summary": "This method's density was compared with 56 measurements on bulk silicate, aluminate and oxynitride glasses, of which 23 were new after the potential's last refit. It was 4% low on average and 11% low at worst, in the only glass with Ta, and a change between two glasses was off by 3.7% (root mean square). Only one glass had Ti, and every one with nitrogen also had Mg, Sr, Sc, Y or La. The number density is the same quantity over the known mean mass, so it has the same errors. No deposited film was compared, and nor was any gap, formation energy or coordination number.", "properties": {"density": {"bar": "met", "least_change_taken_as_resolved": "8%"}, "number density": {"bar": "met", "least_change_taken_as_resolved": "8%"}}}, "density_g_per_cm3": {"mean": 2.943, "standard_error": 0.008}, "atoms_per_nm3": {"mean": 67.562, "standard_error": 0.183}, "mean_coordination": {"mean": 4.761, "standard_error": 0.012}, "formation_energy_ev_per_atom": {"mean": -3.073, "standard_error": 0.006}, "r2scan_gap_ev": {"mean": 4.313, "standard_error": 0.122}, "hse06_gap_ev": {"mean": 5.363, "standard_error": 0.132}, "each_glass_density_g_per_cm3": [2.975, 3.021, 2.946, 2.942, 2.914, 2.913, 2.922, 2.957, 2.926, 2.958, 2.957, 2.952, 2.892, 2.976, 2.907, 2.935], "neighbours": {"Al": {"O": {"number": 4.076, "distance_angstrom": 1.77}}, "Si": {"O": {"number": 4.006, "distance_angstrom": 1.633}}, "Sr": {"O": {"number": 6.878, "distance_angstrom": 2.689}}}, "small_cells": {"asked": 6, "relaxed": 6, "with_hse06": 6, "whose_relaxation_ended_early": 0, "with_crystalline_order": 0}, "run_times": ["a learned potential's quench at 7 K/ps in LAMMPS, 4 melts to a run, 4 runs (402 atoms): 2,720 to 2,979 s each on 4 vCPUs (AMD EPYC, Intel Xeon).", "a learned potential's quench of 6 small cells in LAMMPS (80 atoms): 176 s on 4 vCPUs (AMD EPYC).", "r²SCAN relaxation, 6 runs (78 to 83 atoms): 23 to 90 s each on 16 vCPUs (AMD EPYC, Intel Xeon).", "r²SCAN single point, 6 runs (78 to 83 atoms): 5 to 23 s each on 16 vCPUs (AMD EPYC, Intel Xeon).", "HSE06 single point, 6 runs (78 to 83 atoms): 12 to 50 s each on 16 vCPUs (AMD EPYC, Intel Xeon)."]}